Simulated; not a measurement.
{"defect": "interstitial H", "place": "0.8 Å into the amorphous Si₂N₂O from interface 1, Si(001) under Si₂N₂O", "stack": "Si₂N₂O on Si(001)", "series": ["interstitial H in a stack of Si₂N₂O on Si(001), by its depth at interface 1, Si(001) under Si₂N₂O"], "model": "The clean cell has 244 atoms and is 11.5 × 11.5 Å in the plane. It repeats 18 Å of Si and 10 Å of amorphous Si₂N₂O, with no vacuum. In the plane the Si has r²SCAN's lattice constant (a = 5.444 Å). The film is one small, fully bonded network of about 2.9 g/cm³, which stands in for the glass. The channel's atoms with one, two and three bonds to O or N number 2, 6 and 1 at interface 1, and 2, 6 and 1 at interface 2. The cell is one of 48 networks that were annealed by switching bonds under a model of springs, with eight H atoms on chosen sorts of site. The learned potential PET-MAD relaxed the lowest, and r²SCAN chose among eight for a low energy, a clean gap, a small field in the channel and a usual density. The first choice broke bonds as it aged, and this is a later one. The cell was aged until 47 anneals and pushes with PET-MAD proposed nothing that r²SCAN put 0.01 eV lower. r²SCAN then relaxed its atoms and its period. A real interface has many local structures, and this is only one.", "method": "Plane-wave PAW DFT in our DFT code, with waves that fade out about a cutoff of 510 eV and end at 561, the one k-point (¼, ¼, ¼) and 0.01 eV of Gaussian smearing. The meta-GGA r²SCAN and the screened hybrid HSE06 each relaxed all the atoms, at a fixed lattice. The learned potential PET-MAD, which knows no charge, relaxed 120 starts near this site and proposed 32 forms. Rough neutral single points, and then the relaxed states' orbitals, suggested which charges could be stable with the Fermi level between about -1.5 and 2.7 eV on HSE06's scale below. No charge past ±4 was tried, nor past ±2 in a cell that differs from the clean one only by an O atom or an added H. r²SCAN relaxed the likeliest forms, and some that were built by rule, with the charge +1, 0 or −1. In each charge that it held, it also relaxed any new form among the lowest two that another learned potential found from those forms and 32 or more distortions. That search had two rounds, whose starts and forms are counted together, repeats included. The second had more and other distortions, and handed up to twice as many forms to r²SCAN. HSE06 relaxed the lowest of them and further starts, with the charge +1, 0 or −1. Each charge's lowest state was then solved again, in every functional, with a free spin and a search for lower electronic states. A charge counts only if it stays at the defect. Its periodic images are removed by this study's own solution of Komsa and Pasquarello's model, with a Gaussian charge and a fitted dipole between layers of calculated permittivity, lined up at the far atoms. As a check, HSE06 relaxed each state again in a cell of twice the area, without that search. A layer's band edges are calculated apart, in the same functional on a k-mesh, and lined up by the potential at its inner atoms. They are the bulk material's, and lack a thin layer's confinement, though a monolayer's are those of the lone sheet. A crystal's have r²SCAN's shift from spin–orbit coupling, which nothing else has, and a glass's lie in the tails of its bands. No energy has vibrations or temperature.", "known_errors": "Against 10 measured levels of dangling bonds at Si and SiC under SiO₂, HSE06 was 0.58 eV off on average (28% of the gap). That failed our check, as it did no better between like cases than predicting no change. On Si its +1/0 levels were on average 0.31 eV too low (28%), and its 0/−1 levels 0.13 eV too high (12%). On SiC those of a C adatom over a second-layer C, which may not be the measured centre, were 2.01 eV too high (62%). Against 46 measured levels of main-group defects in bulk crystals, placed in the middle of such stacks' channels, HSE06 gave a value for 43, and was 0.13 eV off on average (7% of the gap). That missed our marks, but beat predicting no change between like cases. Against 24 measured levels of transition metals placed likewise, HSE06 was 0.18 eV off on average (13% of the gap). That passed our check. Against 9 measured levels in insulators, which are less surely assigned, HSE06 gave a value for 7, and was 0.54 eV off on average (8% of the insulator's calculated gap), mostly too low. That missed our marks, but beat predicting no change between like cases. Against 36 measured valence offsets at insulators, HSE06 was 0.73 eV off on average (36% of their size), mostly too low. That missed our marks, but beat predicting no change between like cases. HSE06's isotropic hyperfine couplings were a median of 22% from 9 measured ones. That missed our marks, but beat predicting no change between like cases. A 4×4 k-mesh moved r²SCAN's formation energies of seven defects by up to 0.03 eV (about 1%) in a stack on Si that is 12 Å wide, and a Si vacancy's by 0.18 eV (about 5%) in one of 11 Å. The search for forms had one round unless the method says two, and it can miss a lower one, above all in a glass. After one round, a harder search put some charge over 0.1 eV lower in r²SCAN in 18 of 70 random defects, by 0.55 eV on average (19% of those formation energies) and up to 1.3. After two, a third round did so in 8 of 50 others, by 0.47 eV on average (23% of those formation energies) and up to 1.0. A state with fewer than two unpaired electrons had our DFT code's light search for lower electronic states, and its standard one lowered none of 180 such states. In 139 defects, VASP's r²SCAN levels on the same structures differed by 0.02 eV on average (0.8% of the first layer's HSE06 gap).", "notes": ["In HSE06 these atoms have left their sites in the clean stack, by up to 1.6 Å: in charge +1 and 0, N128. The energies and levels of such a charge include that rearrangement.", "The defect may have further levels in its own layer's wider gap, since a charge whose orbital lies in the bands of Si can't be kept on it here."], "conventions": "Edges, levels and orbitals count from each functional's own valence edge of Si, where that layer comes nearest to the defect. A formation energy has the Fermi level there, and exchanges atoms with H₂ molecules. Atoms keep their numbers in the clean stack. The near atoms' places count from the defect's centre, with z across the layers. Each is at its periodic image nearest that, so a bond may cross the cell's edge. An IAO charge is an atom's charge in our DFT code's intrinsic atomic orbitals. A distortion includes any shift of whole layers against each other, which so small a cell can exaggerate.", "band_edges_eV": {"HSE06": {"Si": {"valence": 0.0, "conduction": 1.13}, "amorphous Si₂N₂O": {"valence": -1.53, "conduction": 3.48}}, "HISS": {"Si": {"valence": 0.0, "conduction": 1.41}, "amorphous Si₂N₂O": {"valence": -1.83, "conduction": 4.06}}, "TASK": {"Si": {"valence": 0.0, "conduction": 1.0}, "amorphous Si₂N₂O": {"valence": -1.42, "conduction": 3.88}}, "r²SCAN": {"Si": {"valence": 0.0, "conduction": 0.76}, "amorphous Si₂N₂O": {"valence": -1.17, "conduction": 2.9}}, "G₀W₀ from HSE06, in the bulk crystal, on HSE06's scale, with no like correction to the defect's levels": {"known_error": "G₀W₀'s edges aren't shown to be better than the hybrids'. It has no vertex terms or vibrations, its gap of Si is 1.41 eV, or 26% over the 1.12 measured at room temperature, and a start from r²SCAN made seven crystals' gaps 6 to 15% narrower.", "Si": {"valence": -0.55, "conduction": 0.86}}}, "lowest held charges as the Fermi level rises through the gap of Si": {"HSE06": ["+1", "0", "−1"], "HISS": ["+1", "0", "−1"], "TASK": ["+1", "0", "−1"], "r²SCAN": ["+1", "0", "−1"]}, "charge_transition_levels": [{"charges": "+1/0", "eV": {"HSE06": 0.65, "HISS": 0.83, "TASK": 0.47, "r²SCAN": 0.4}, "against Si": {"in the gap": ["HSE06", "HISS", "TASK", "r²SCAN"]}, "in_HSE06": {"both_charges_can_be_the_lowest": true, "mass_weighted_distortion_angstrom_root_u": 1.5, "from the edges of Si, eV": {"over_valence": 0.65, "under_conduction": 0.47}, "from the edges of amorphous Si₂N₂O, eV": {"over_valence": 2.18, "under_conduction": 2.83}, "at the fixed atoms of charge +1": {"vertical_level_eV": 0.88, "relaxation_energy_eV": 0.22}, "at the fixed atoms of charge 0": {"vertical_level_eV": 0.45, "relaxation_energy_eV": 0.21}, "eV in a cell of twice the area": 0.55}}, {"charges": "0/−1", "eV": {"HSE06": 0.93, "HISS": 1.11, "TASK": 0.62, "r²SCAN": 0.67}, "against Si": {"in the gap": ["HSE06", "HISS", "TASK", "r²SCAN"]}, "in_HSE06": {"both_charges_can_be_the_lowest": true, "mass_weighted_distortion_angstrom_root_u": 8.8, "note": "The two charges differ in their bonds, so the distortion and any relaxation energy include that rebonding, which may have a barrier.", "from the edges of Si, eV": {"over_valence": 0.93, "under_conduction": 0.2}, "from the edges of amorphous Si₂N₂O, eV": {"over_valence": 2.46, "under_conduction": 2.55}, "eV in a cell of twice the area": 1.03}}], "U = E(q+1) + E(q−1) − 2E(q), in eV, by q": {"0": {"HSE06": 0.27, "HISS": 0.28, "TASK": 0.15, "r²SCAN": 0.26}}, "charge_states": [{"charge": "+1", "formation_energy_eV": {"HSE06": -0.27, "HISS": -0.47, "r²SCAN": -0.12}, "in_HSE06": {"net_spin_moment_mu_B": 0, "atoms": [{"atom": "H245", "bonds_angstrom": {"Si189": 1.469}, "iao_charge": -0.15}, {"atom": "N128", "bonds_angstrom": {"Si112": 1.692, "Si199": 1.782, "Si104": 1.812}, "bond_angles_degrees": [95.9, 124.6, 130.5], "iao_charge": -1.05, "iao_charge_in_the_clean_stack": -1.09}, {"atom": "Si189", "bonds_angstrom": {"H245": 1.469, "O237": 1.621, "N161": 1.731, "N146": 1.747}, "bond_angles_degrees": [105.3, 108.6, 109.6, 110.1, 111.0, 112.2], "iao_charge": 1.38, "iao_charge_in_the_clean_stack": 1.59}], "new_bonds_angstrom": {"Si104–N128": 1.81, "Si189–H245": 1.47}, "broken_bonds_angstrom": {"N128–Si189": 3.3}, "largest_move_of_a_host_atom_angstrom": {"within 5 Å": 1.52, "beyond": 0.26}, "included_correction_for_periodic_images_eV": 0.05, "near_atoms_angstrom": {"H245": [0.01, 0.01, 0.02], "Si189": [0.69, 1.16, 0.63], "O237": [0.61, 2.43, -0.37], "N161": [-0.04, 1.48, 2.17], "N146": [2.4, 0.81, 0.81], "O239": [-2.16, 0.09, 1.59], "N128": [2.25, -1.0, -1.33], "Si199": [2.67, -0.87, 0.4], "N141": [1.66, -1.94, 1.34], "Si112": [1.04, -2.01, -1.95], "O236": [-2.92, -0.2, -0.87], "H119": [-2.3, 2.16, -0.67], "Si196": [-1.54, 1.01, 2.78], "O235": [-0.68, -3.11, 1.06], "Si103": [-0.87, -1.27, -3.1], "Si190": [-3.41, 0.3, 0.59], "Si215": [0.87, -3.31, 0.65], "Si104": [3.31, -1.06, -2.79]}}, "change of HSE06's formation energy in a cell of twice the area, eV": -0.01, "higher_forms_without_the_electronic_search": {"HSE06": [{"eV_higher": 0.06, "net_spin_moment_mu_B": 0, "new_bonds_angstrom": {"N128–H245": 1.02, "Si199–O228": 1.84}, "broken_bonds_angstrom": {"N128–Si199": 3.07}}], "r²SCAN": [{"eV_higher": 0.2, "net_spin_moment_mu_B": 0, "new_bonds_angstrom": {"N128–H245": 1.02, "Si199–O228": 1.85}, "broken_bonds_angstrom": {"N128–Si199": 3.08}}, {"eV_higher": 0.4, "net_spin_moment_mu_B": 0, "new_bonds_angstrom": {"N128–H245": 1.03}}, {"eV_higher": 0.84, "net_spin_moment_mu_B": 0, "new_bonds_angstrom": {"O235–H245": 0.97}}, {"eV_higher": 0.98, "net_spin_moment_mu_B": 0, "new_bonds_angstrom": {"N141–H245": 1.03}}]}}, {"charge": "0", "formation_energy_eV": {"HSE06": 0.39, "HISS": 0.36, "r²SCAN": 0.28}, "in_HSE06": {"net_spin_moment_mu_B": 1, "atoms": [{"atom": "H245", "bonds_angstrom": {"Si189": 1.467}, "iao_charge": -0.14}, {"atom": "Si112", "bonds_angstrom": {"N128": 1.731, "N134": 1.736, "Si103": 2.348}, "bond_angles_degrees": [106.7, 118.4, 120.7], "iao_charge": 0.77, "iao_charge_in_the_clean_stack": 0.84}, {"atom": "N128", "bonds_angstrom": {"Si112": 1.731, "Si199": 1.763, "Si104": 1.796}, "bond_angles_degrees": [94.0, 127.5, 130.2], "iao_charge": -1.06, "iao_charge_in_the_clean_stack": -1.09}, {"atom": "Si189", "bonds_angstrom": {"H245": 1.467, "O237": 1.621, "N161": 1.74, "N146": 1.746}, "bond_angles_degrees": [105.3, 108.5, 110.1, 110.3, 111.0, 111.7], "iao_charge": 1.37, "iao_charge_in_the_clean_stack": 1.59}], "new_bonds_angstrom": {"Si104–N128": 1.8, "Si189–H245": 1.47}, "broken_bonds_angstrom": {"N128–Si189": 3.35}, "largest_move_of_a_host_atom_angstrom": {"within 5 Å": 1.57, "beyond": 0.3}, "hirshfeld_spins": {"Si112": 0.29, "Si94": 0.09, "Si84": 0.08, "Si103": 0.08}, "hyperfine_couplings_MHz": [{"atom": "Si112", "isotope": "Si-29", "isotropic": -315.4, "principal_values": [-401.0, -274.6, -270.8]}, {"atom": "Si84", "isotope": "Si-29", "isotropic": -156.4, "principal_values": [-178.0, -146.1, -145.2]}, {"atom": "Si94", "isotope": "Si-29", "isotropic": -117.9, "principal_values": [-125.7, -120.1, -108.0]}, {"atom": "Si103", "isotope": "Si-29", "isotropic": -69.8, "principal_values": [-87.1, -62.0, -60.4]}], "localised_orbitals": [{"eV": 0.45, "spin": "up", "filling": 1.0, "share_on_the_near_atoms": 0.38, "largest_shares": {"Si112": 0.24, "Si84": 0.08, "Si94": 0.08, "Si103": 0.08}}], "included_correction_for_periodic_images_eV": 0.0, "near_atoms_angstrom": {"H245": [0.0, 0.0, 0.0], "Si189": [0.69, 1.14, 0.61], "O237": [0.61, 2.43, -0.37], "N161": [-0.05, 1.47, 2.16], "N146": [2.39, 0.8, 0.79], "O239": [-2.17, 0.09, 1.59], "Si199": [2.65, -0.89, 0.35], "N128": [2.26, -1.06, -1.36], "N141": [1.65, -1.94, 1.34], "O236": [-2.95, -0.18, -0.87], "Si112": [1.09, -2.12, -2.07], "H119": [-2.31, 2.17, -0.67], "Si196": [-1.54, 1.0, 2.77], "O235": [-0.7, -3.09, 1.1], "Si103": [-0.88, -1.26, -3.02], "Si215": [0.85, -3.31, 0.65], "Si190": [-3.42, 0.3, 0.59], "N134": [0.97, -3.5, -1.03], "Si104": [3.34, -1.08, -2.8]}}, "change of HSE06's formation energy in a cell of twice the area, eV": -0.11, "higher_forms_without_the_electronic_search": {"r²SCAN": [{"eV_higher": 0.63, "net_spin_moment_mu_B": 1, "new_bonds_angstrom": {"N128–H245": 1.02}, "broken_bonds_angstrom": {"N128–Si199": 2.63}}, {"eV_higher": 0.82, "net_spin_moment_mu_B": 1, "new_bonds_angstrom": {"Si104–N128": 1.78, "Si112–H245": 1.49}, "broken_bonds_angstrom": {"Si104–Si112": 2.96, "N128–Si189": 3.29}}]}}, {"charge": "−1", "formation_energy_eV": {"HSE06": 1.31, "HISS": 1.48, "r²SCAN": 0.95}, "in_HSE06": {"net_spin_moment_mu_B": 0, "atoms": [{"atom": "H245", "bonds_angstrom": {"Si189": 1.486}, "iao_charge": -0.22}], "new_bonds_angstrom": {"Si189–H245": 1.49}, "largest_move_of_a_host_atom_angstrom": {"within 5 Å": 0.3, "beyond": 0.15}, "included_correction_for_periodic_images_eV": 0.1, "near_atoms_angstrom": {"H245": [-0.61, 0.74, -0.22], "Si189": [0.75, 0.98, 0.33], "N128": [1.38, -0.57, -0.51], "N161": [0.01, 1.37, 2.08], "O237": [1.01, 2.46, -0.39], "Si112": [1.16, -1.68, -1.76], "O239": [-2.25, 0.05, 1.58], "Si199": [2.56, -0.8, 0.72], "N146": [2.46, 0.86, 1.05], "O236": [-3.03, -0.17, -0.91], "N141": [1.76, -2.07, 1.63], "Si196": [-1.5, 0.98, 2.69], "H119": [-2.29, 2.21, -0.65], "O235": [-0.66, -3.06, 1.05], "Si103": [-0.83, -1.23, -2.99], "Si215": [0.92, -3.25, 0.71], "Si190": [-3.47, 0.31, 0.57]}}, "change of HSE06's formation energy in a cell of twice the area, eV": 0.0, "higher_forms_without_the_electronic_search": {"r²SCAN": [{"eV_higher": 0.46, "net_spin_moment_mu_B": 0, "new_bonds_angstrom": {"Si112–Si199": 2.38, "N128–H245": 1.02}, "broken_bonds_angstrom": {"N128–Si199": 2.7}}, {"eV_higher": 0.75, "net_spin_moment_mu_B": 0, "new_bonds_angstrom": {"Si199–H245": 1.48}}, {"eV_higher": 0.78, "net_spin_moment_mu_B": 0, "new_bonds_angstrom": {"Si117–H245": 1.49}}, {"eV_higher": 1.02, "net_spin_moment_mu_B": 0, "new_bonds_angstrom": {"Si103–H245": 1.56}, "broken_bonds_angstrom": {"Si91–Si103": 2.66}}, {"eV_higher": 1.36, "net_spin_moment_mu_B": 0, "new_bonds_angstrom": {"Si112–H245": 1.53}, "broken_bonds_angstrom": {"Si104–Si112": 2.75}}]}}], "agreement_of_the_functionals": {"formation_energies_of_one_sign": "3 of 3"}, "run_times": ["r²SCAN relaxation in our DFT code, 22 runs (244 to 245 atoms): 43 to 563 s each on 16 vCPUs (AMD EPYC, Intel Xeon).", "search of the defect's forms with the learned potential PET-MAD, 2 runs (245 atoms): 454 to 550 s each on 16 vCPUs (Intel Xeon).", "r²SCAN single point with a search for lower states in our DFT code, 4 runs (244 to 245 atoms): 87 to 864 s each on 16 vCPUs (AMD EPYC, Intel Xeon).", "r²SCAN rough single points on the proposed forms in our DFT code, 7 runs (245 atoms): 76 to 260 s each on 16 vCPUs (AMD EPYC, Intel Xeon).", "r²SCAN relaxation in our DFT code, 11 runs (245 atoms): 11 to 14 s each on one H100.", "relaxations with a learned potential, and not DFT, 6 runs (245 atoms): 8 to 13 s each on one shared H100.", "HSE06 relaxation in our DFT code, 5 runs (244 to 245 atoms): 231 to 882 s each on 16 vCPUs (AMD EPYC, Intel Xeon).", "HSE06 single point with a search for lower states in our DFT code, 6 runs (244 to 245 atoms): 364 to 972 s each on 32 vCPUs (AMD EPYC, AMD EPYC 9755, Intel Xeon).", "HISS single point with a search for lower states in our DFT code, 4 runs (244 to 245 atoms): 365 to 1,125 s each on 32 vCPUs (AMD EPYC, Intel Xeon).", "TASK single point with a search for lower states in our DFT code, 4 runs (244 to 245 atoms): 93 to 264 s each on 16 vCPUs (AMD EPYC, Intel Xeon).", "HSE06 relaxation in our DFT code (488 atoms): 35 s on one H200.", "HSE06 relaxation in our DFT code, 2 runs (489 atoms): 600 to 763 s each on 32 vCPUs (AMD EPYC).", "HSE06 relaxation in our DFT code (489 atoms): 63 s on one H100."]}